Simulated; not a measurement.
{"formula": "Rb3Ru2Cl9", "space_group": "P6_3/mmc", "property": "lattice thermal conductivity", "of": {"temperature_K": 600}, "method": {"name": "the phonons' Boltzmann equation with three-phonon, four-phonon and isotope scattering, and wave-like tunnelling between branches, on forces from r²SCAN+rVV10", "program": "The DFT code, phono3py 4.13 and FourPhonon 1.3, with our own scripts for the force constants", "known_error": "In our tests near 300 K, some in PBEsol, crystals that were too anharmonic for this method or had imaginary modes came out at 0.3 to 4 times the measured value."}, "notes": ["The crystal is taken as perfectly ordered, and any mixing of its elements on one kind of site, as in a solid solution, would usually lower the conductivity, and greatly if their masses differ widely.", "An element's sites are numbered in the order in which the structure lists them.", "Wavevectors q are in the reciprocal axes of the conventional cell."], "caution": "Some of these results are doubtful; see the notes after them.", "structure": {"cell": {"a": 6.962, "c": 16.932}, "sites": [["Rb", "2b", 0, 0, 0.25], ["Rb", "4f", "1/3", "2/3", 0.0719], ["Ru", "4f", "1/3", "2/3", 0.6724], ["Cl", "6h", 0.5007, 0.0014, 0.25], ["Cl", "12k", 0.1751, 0.3502, 0.5925]], "relaxed_in": "r²SCAN+rVV10", "starting_structure": "a calculated one from the Alexandria database"}, "values": {"conductivity_W_per_m_K": null}, "ground_state": {"method": "r²SCAN+rVV10", "program": "dft", "energy_above_hull_meV_per_atom": 0, "magnetic_order": "none"}, "notes_on_the_results": {"notes": ["The conductivity isn't settled, since at 600 K the calculated widths of its phonons are on average 11.3% of their frequencies, and we trust this perturbation theory only up to 8%. Without four-phonon scattering, whose calculated rates are unsure once they are so high, the mean width would be 5.8%. The fitted force constants give no imaginary phonon.", "The solution itself came to 0.39 W/(m K), as a mean over directions. That and the figures below may be far off, and count as no values. In our tests, crystals that were too anharmonic mostly came out at 0.4 to 0.9 times their measured conductivities, but CuI at 4 times. The force constants were fitted to the forces in 46 randomly displaced supercells, with Born charges found by perturbation theory with r²SCAN.", "By direction, the solution came to 0.36 W/(m K) in the plane of a and b, and 0.45 along c.", "The heat capacity is 1.60 MJ/(m³ K). In displacements as large as classical thermal motion's, the cubic forces are 28% of the harmonic ones. The strongest bonds set that figure, which says little of a loosely held atom. Over all the modes, most of which carry little heat, the phonons' widths are on average 11.3% of their frequencies, and would be 5.8% without four-phonon scattering. Four-phonon collisions make 26% of the scattering of those that carry the heat.", "Half of the heat is carried by phonons below 28 cm⁻¹, and nine tenths below 68, in a spectrum that reaches 351 and whose widest gap runs from 209 to 239. Half is carried by free paths of over 5.0 nm, in modes that hold 0.80% of the heat capacity. Half is carried by phonons that are faster than 1.6 km/s, and half by those that live longer than 2.8 ps. These medians follow whichever modes still carry the heat, so more scattering can raise them.", "By frequency, in steps of 50 cm⁻¹ from zero, the shares of the heat are 85, 7, 1, 1, 0, 1 and 6%. By branch, counted from the lowest at each wavevector, the first 6 carry 19, 23, 15, 7, 14 and 3%, and the other 78 together 18%.", "These are the 8 modes with the largest shares of the heat on this mesh of 243 wavevectors, each with its number of equivalent wavevectors, its frequency, speed and lifetime, and their joint share: branch 3 at q = (1/9, 0, 0), ×6, 20 cm⁻¹, 3.1 km/s, 8.5 ps, 8.9%; branch 2 at q = (1/9, 0, 1/3), ×12, 18 cm⁻¹, 1.9 km/s, 7.2 ps, 5.5%; branch 5 at q = (1/9, 0, 1/3), ×12, 26 cm⁻¹, 2.6 km/s, 3.1 ps, 4.2%; branch 1 at q = (1/9, 0, 1/3), ×12, 15 cm⁻¹, 1.6 km/s, 6.7 ps, 3.9%; branch 2 at q = (1/9, 0, 0), ×6, 11 cm⁻¹, 1.8 km/s, 11 ps, 3.5%; branch 1 at q = (1/9, 0, 0), ×6, 9 cm⁻¹, 1.5 km/s, 15 ps, 3.5%; branch 5 at q = (0, 0, 1/3), ×2, 21 cm⁻¹, 3.1 km/s, 5.9 ps, 2.6%; branch 2 at q = (1/9, 1/9, 1/3), ×12, 22 cm⁻¹, 1.8 km/s, 4.4 ps, 2.2%. The modes nearest Γ also stand for the longer waves that the mesh misses, so their shares, and those of the lowest frequencies, depend on the mesh. The four-phonon rates are sampled at random, so the lifetime and share of a mode that is scattered mostly that way can be far off.", "It would be 27% higher without four-phonon scattering, 1% higher with one isotope of each element, and the same by relaxation times, which treat every collision as resisting the flow. Tunnelling between modes gives 43% of it, or 0.17 W/(m K), which is left out of the shares of the heat above. Our own correction for the longest sound waves, which phono3py's mesh samples poorly, gives 8% of the conductivity. In grains of 100 nm, whose walls scatter every phonon, it is 0.37 W/(m K), or 95% as much. That includes 0.17 W/(m K) of tunnelling, which was calculated again with the walls' scattering added to the modes' widths. Of the heat in those grains, tunnelling aside, half is carried below 29 cm⁻¹ and nine tenths below 76, and the lowest three branches carry 55%. With tunnelling, the conductivity within such a grain is 0.34 W/(m K) along a, 0.34 along b and 0.44 along c. Tunnelling isn't calculated again for the mean values without four-phonon scattering and with one isotope of each element, but is held at 0.17 W/(m K).", "By the fitted force constants, the lowest optical mode at Γ is 28 cm⁻¹, moving the atoms mostly perpendicular to c, with 45% of its kinetic energy on Cl (24% on Cl2 and 20% on Cl1), 32% on Ru and 24% on Rb (16% on Rb1); and the lowest mode of the waves that double the cell, at A, is 15 cm⁻¹, moving the atoms mostly perpendicular to c, with 42% of its kinetic energy on Cl (28% on Cl2 and 14% on Cl1), 33% on Rb (23% on Rb2 and 11% on Rb1) and 25% on Ru. Under 40 cm⁻¹ the fit can be off by tens of cm⁻¹, and can hide a weak instability. A mode can be low because its atoms are heavy, so these shares needn't show which atom is held most loosely.", "At 600 K its phonons are strongly damped. Heat then also shifts their frequencies, which is left out, and can change the value by a third or more.", "A separate calculation of its harmonic spectrum, by frozen waves, found no imaginary mode at its own wavevectors.", "The remaining notes are on the crystal's structure and ground state.", "At its size, the gap in r²SCAN+rVV10 is typically 20 to 40% too narrow, by our tests, and can be under half the real one."]}, "run_times": {"this_property": ["Drawing of randomly displaced supercells: 3 s on 4 vCPUs (AMD EPYC).", "r²SCAN+rVV10 single point, 50 runs: from 11 s (84 atoms, 3 k-points) to 2.2 min (140 atoms, 2×2×2 k-mesh) on 16 vCPUs, summing to 28 min.", "r²SCAN DFPT permittivity and Born charges with their ground state (28 atoms, 81 k-points, further k-points of its own for the field's response): 34 s on 16 vCPUs (Intel Xeon).", "phono3py and FourPhonon, phonon Boltzmann transport with three-phonon scattering and randomly sampled four-phonon processes, after a fit of force constants to given forces (28 atoms, 243 three-phonon q-points): 3.2 min on 16 vCPUs (Intel Xeon).", "Together these used 8.4 vCPU-hours."]}}